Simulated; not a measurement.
{"formula": "LiSrP", "space_group": "P6_3/mmc", "property": "dielectric response", "method": {"name": "r²SCAN perturbation theory, at 0 K", "program": "dft", "known_error": "In our tests against measurements, in r²SCAN, electronic permittivities of main-group and closed-shell compounds were typically 4% too high (65 crystals), and static ones under 20 were 4% off (85, mostly measured at room temperature)."}, "notes": ["The indices and the reflectance, at normal incidence, hold well below the gap and above the vibrations, and the polarisability is by Clausius and Mossotti's relation. A single permittivity is a mean over directions, and the single index and the reflectance follow from the mean electronic permittivity. The principal indices are listed lowest first, and the birefringence is their spread.", "Tensors have x along a and y in the plane of a and b, and a Born tensor is that of the atom at its site's listed position, with a row for each direction of the field.", "The listed frequencies are harmonic, at Γ and transverse, with each degenerate set given once. Stability away from Γ wasn't calculated.", "The remaining notes are on the crystal's structure and ground state.", "The gap in r²SCAN is typically 20 to 30% too narrow, by our tests."], "caution": "Some of these results are doubtful; see the notes after them.", "values": {"static_permittivity": 19.7, "electronic_permittivity": 6.96, "ionic_permittivity": 12.7, "refractive_index": 2.64, "principal_refractive_indices": [2.558, 2.558, 2.795], "birefringence": 0.237, "reflectance_below_the_gap": 0.203, "electronic_polarisability_Å3_per_formula_unit": 10.6, "static_permittivity_tensor": [[14.3, 0, 0], [0, 14.3, 0], [0, 0, 30.4]], "electronic_permittivity_tensor": [[6.54, 0, 0], [0, 6.54, 0], [0, 0, 7.81]], "born_charges_e": [{"site": "Li", "mean": 0.89, "tensor": [[0.9, 0, 0], [0, 0.9, 0], [0, 0, 0.87]]}, {"site": "Sr", "mean": 2.34, "tensor": [[2.22, 0, 0], [0, 2.22, 0], [0, 0, 2.56]]}, {"site": "P", "mean": -3.23, "tensor": [[-3.13, 0, 0], [0, -3.13, 0], [0, 0, -3.44]]}], "infrared_active_frequencies_cm-1": [131, 166, 281, 409], "permittivity_that_each_adds": [7.37, 4.48, 0.17, 0.71], "other_optical_frequencies_cm-1": [93, 162, 170, 181, 299, 407], "highest_polar_longitudinal_frequency_cm-1": 447}, "structure": {"cell": {"a": 4.373, "c": 8.047}, "sites": [["Li", "2c", "1/3", "2/3", 0.25], ["Sr", "2a", 0, 0, 0], ["P", "2d", "1/3", "2/3", 0.75]], "relaxed_in": "r²SCAN", "starting_structure": "a calculated one from the Materials Project"}, "ground_state": {"method": "r²SCAN", "program": "dft", "energy_above_hull_meV_per_atom": 0, "magnetic_order": "none"}, "notes_on_the_results": {"notes": ["The k-mesh may be coarse for the vibrations. It wasn't refined further, since a small error in their forces would change the static permittivity by under 4%.", "Of the 12.7 that the ions add to the mean permittivity, 7.37 comes from the vibration at 131 cm⁻¹ (kinetic energy 75% P and 22% Sr) and 4.48 from that at 166 cm⁻¹ (65% P and 30% Sr). The polar vibrations' mean frequency, weighted by what each adds and taken over inverse squares, is 146 cm⁻¹.", "The lowest optical vibration's kinetic energy is 100% Sr, and the highest one's 89% Li and 11% P.", "The structure's symmetry forbids piezoelectricity."]}, "run_times": {"this_property": ["r²SCAN DFPT Γ-point phonons, permittivity and Born charges with their ground state (6 atoms, 144 k-points, 405-point k-mesh for the density and further k-points of its own for the field's response): 50 s on 4 vCPUs (AMD EPYC)."]}}